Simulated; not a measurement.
{"formula": "Cu4TiTe4", "space_group": "I-42m", "property": "Pockels effect", "method": {"name": "r²SCAN perturbation theory for χ⁽²⁾, the Raman tensors, the Born charges and the vibrations at Γ, in a clamped cell at 0 K and at low optical frequency", "program": "The DFT code, with our own scripts for combining those by Veithen, Gonze and Ghosez's formula", "known_error": "In our tests on three crystals whose gaps in r²SCAN are under 1.5 eV, CdSe's r was 0.9 times the measured one, GaAs's 1.4 times, and CuCl's had the wrong sign."}, "notes": ["r is in Voigt's notation, with x, y and z along a, b and c. Symmetry gives the entries that aren't listed, and all change sign in the inverted crystal.", "Each largest value is over all polarisations of the light and directions of the field. The field's sense, which isn't given, is the one that makes r positive, and its parts' signs follow that.", "A field E changes the refractive index n by −n³rE/2.", "Copper's filled 3d levels lie too high in r²SCAN, which often makes the gap far too narrow, so the electrons' response may be several times too large.", "The values leave out spin–orbit coupling.", "The remaining notes are on the crystal's structure and ground state.", "r²SCAN puts Cu's and Ag's filled d levels too high, so such a compound's gap is typically 0.6 to 1.1 eV too narrow, and can close."], "values": {"largest_r_pm_per_V": 4.04, "largest_n3r_pm_per_V": 164, "largest_n3r_over_the_permittivity_along_the_field_pm_per_V": 13.0, "of_the_largest_r": {"light_polarised": "at θ = 59° from z and φ = 45° from x", "field": "at θ = 47° from z and φ = 45° from x", "electrons_part_pm_per_V": 4.84, "ions_part_pm_per_V": -0.8, "clamped_permittivity_along_the_field": 12.7, "vibrations_that_give_most": [{"frequency_cm-1": 117, "part_pm_per_V": -0.5, "kinetic_energy": "63% on Cu and 31% on Te"}, {"frequency_cm-1": 127, "part_pm_per_V": -0.15, "kinetic_energy": "83% on Te and 13% on Ti"}, {"frequency_cm-1": 166, "part_pm_per_V": -0.1, "kinetic_energy": "67% on Cu and 32% on Te"}]}, "r_pm_per_V": {"r63": 3.76, "r41": 3.34}, "electrons_parts_pm_per_V": {"r63": 4.3, "r41": 4.16}, "ions_parts_pm_per_V": {"r63": -0.54, "r41": -0.82}, "refractive_indices_for_light_polarised": {"across c": 3.423, "along c": 3.479}}, "structure": {"cell": {"a": 5.959, "c": 12.052}, "sites": [["Cu", "4c", 0, 0.5, 0], ["Cu", "4e", 0, 0, 0.2367], ["Ti", "2a", 0, 0, 0], ["Te", "8i", 0.2426, 0.2426, 0.3745]], "relaxed_in": "r²SCAN", "starting_structure": "a calculated one, made by putting other elements into a structure from the Materials Project or the Crystallography Open Database and relaxing it with the learned potential PET-OMat"}, "ground_state": {"method": "r²SCAN", "program": "dft", "energy_above_hull_meV_per_atom": 0, "magnetic_order": "none"}, "notes_on_the_results": {"notes": ["The electrons' response keeps r²SCAN's own gap, which is about 1.1 eV on its k-mesh, though a mesh can miss the band edges. The cell is clamped, as above its acoustic resonances, so the part that a piezoelectric strain adds is left out.", "The product n³r is largest for about the same light and field as r.", "The ratio of n³r to the clamped permittivity along the field is largest for about the same light and field as r."]}, "run_times": {"this_property": ["r²SCAN DFPT Raman tensors and χ⁽²⁾ with their ground state (9 atoms, 4×4×4 k-mesh, 6×6×6 k-mesh for the density and further k-points of its own for the field's response): 2.1 min on 16 vCPUs (AMD EPYC).", "r²SCAN DFPT Γ-point phonons, permittivity and Born charges with their ground state (9 atoms, 147 k-points, further k-points of its own for the field's response): 64 s on 16 vCPUs (AMD EPYC).", "Together these used 51 vCPU-minutes."]}}